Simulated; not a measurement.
{"formula": "Fe2Rh", "space_group": "Cmcm", "property": "optical response and colour of a metal", "method": {"name": "r²SCAN", "program": "dft", "known_error": "In our tests on 21 metals, its reflectance near 633 nm missed the measured one by 4 percentage points in the median, but by 19 to 28 in copper, TiN and AuAl₂, and in an earlier test by 38 in VN."}, "notes": ["The spectrum is that of independent particles, without local fields or spin–orbit coupling. The free electrons' damping isn't calculated, but taken as 0.1 eV. The transitions between bands are smeared by 0.1 eV, and their lifetimes, which would smooth peaks and dips, are left out.", "A reflectance is a flat surface's at normal incidence, and the colour is that of its mirror reflection in daylight. They and ε are means over polarisations. The film is free-standing and has that mean ε, and the sunlight is AM1.5G. The sphere is far smaller than the wavelength, and a value for a range is a mean over photon energy. The dip is the lowest clear local minimum from 390 to 750 nm, and its place is only rough.", "These are the figures of the magnetic order that is given, and can change much with that order. The plasma energy and colour can be far off if the moments are false.", "The lowest plasmon is taken as the first energy at which ε₁ rises through zero with an ε₂ under 2, or under 5 if that zero is sharp.", "The remaining notes are on the crystal's structure and ground state.", "r²SCAN puts the magnetic metals Cr, Fe and Co too low in energy beside many of their compounds, so one that has been made can seem unstable, most of all where that element is among its competing phases.", "r²SCAN can give a metal moments that are too large, or that the real one lacks, and can choose the wrong order."], "caution": "The crystal's structure or ground state is in some doubt; see the notes after the results.", "values": {"unscreened_plasma_energy_of_free_electrons_eV": 5.7, "least_unscreened_plasma_energy_over_polarisations_eV": 5.35, "polarisation_of_plasmon_and_onset": "along c", "lowest_plasmon_eV": null, "interband_onset_eV": null, "reflectance_percent": {"450 nm": 55, "550 nm": 55, "633 nm": 55, "650 nm": 55}, "permittivity_at_633_nm": {"ε1": 2.4, "ε2": 24}, "dip_in_reflectance": {"wavelength_nm": 470, "reflectance_percent": 55}, "interband_ε2": {"0.5 eV": 38, "0.75 eV": 28, "1 eV": 25, "1.25 eV": 24, "1.5 eV": 24, "2 eV": 23, "3 eV": 21, "5 eV": 7.2}, "colour_CIELAB": {"L*": 79, "a*": 0, "b*": 0, "C*": 0}, "sunlight_absorbed_by_an_opaque_piece_percent": 40, "daylight_through_a_10_nm_film_percent": 19, "width_of_hyperbolic_range_eV": 0.0, "absorption_of_a_small_sphere_in_water_um2_per_um3": {"400 to 700 nm": 11, "700 to 1350 nm": 5.5}, "mean_interband_ε2_from_800_to_2500_nm": 27}, "structure": {"cell": {"a": 2.935, "b": 12.592, "c": 4.184}, "sites": [["Fe", "4c", 0, 0.0876, 0.25], ["Fe", "4c", 0, 0.7495, 0.25], ["Rh", "4c", 0, 0.417, 0.25]], "relaxed_in": "r²SCAN", "starting_structure": "a calculated one from the Alexandria database"}, "ground_state": {"method": "r²SCAN", "program": "dft", "energy_above_hull_meV_per_atom": 9, "magnetic_order": "ferromagnetic"}, "notes_on_the_results": {"notes": ["The free electrons' plasma energy is 5.70 eV (5.3 along a, 5.8 along b and 6.0 along c). The plasmon is given for light polarised along c, where the crystal conducts best. That polarisation's ε₁ first rises through zero at 1.42 eV, but with an ε₂ of 22 that is too damped to count as a plasmon. That polarisation has no plasmon up to 24 eV.", "Up to 8 eV, the mean ε₂ of the transitions between bands has a local peak of 3.9 at 7.6 eV. For light polarised along c, the ε₂ of the transitions between bands is already over 1 at 0.3 eV, the lowest energy that is looked at, so no onset is given.", "The absorption of a small sphere of it in water has no strong, clear peak between 0.5 and 5 eV, but rises to 71 μm² per μm³ by 5 eV. The sphere's plasmon needs ε₁ near −3.5 and a small ε₂.", "From 2.40 eV to 2.98 eV, ε₁ is negative for one polarisation and positive for another, and that is the widest of several such stretches. But to count as hyperbolic it has to be larger in size than ε₂ in both, and no such range is 0.05 eV wide. Within that stretch it comes nearest at 2.52 eV, where ε is −1.3 + 22i along a, 2.1 + 21i along b and −1.6 + 22i along c.", "The remaining notes are on the crystal's structure and ground state.", "Another structure of this formula, one from OQMD in space group I4/mmm, lies 5 meV per atom below the crystal.", "The ground state leaves out spin–orbit coupling, which is strong on Rh, and can change or remove the moments, and with them the order and any gap."]}, "run_times": {"this_property": ["r²SCAN single point with independent-particle optics (6 atoms, 1,120 k-points, 560-point k-mesh for the optics, 114 bands, k·p interpolation between the k-points, spin-polarised): 4.6 min on 4 vCPUs (Intel Xeon)."]}}